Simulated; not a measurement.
{"formula": "BaAu", "space_group": "Pnma", "property": "surface energy and work function", "of": {"face": "(1 0 0)", "termination": "Ba, with Au at 1.23 Å beneath it as cut"}, "method": {"name": "r²SCAN on a slab", "program": "dft", "known_error": "In our r²SCAN tests, work functions were 0.2 eV too low on average and up to 0.7 (37 faces of 16 crystals), and five elements' mean surface energies within 21% of measurement; compounds' are untested."}, "notes": ["The surface stress is rough: in our test on one face of a metal, it went from 0.8 to 1.9 N/m with the mesh and the thickness.", "The cut breaks 18.7 Ba–Au (3.41 to 3.44 Å) bonds per nm², for the two new faces together.", "The slab is bare and stoichiometric. A learned potential (PET-OMat) chose its cut and starting positions, from which r²SCAN relaxed it. A reconstruction may have been missed, and no other thickness was tried.", "The values leave out spin–orbit coupling."], "structure": {"cell": {"a": 8.364, "b": 5.002, "c": 6.403}, "sites": [["Ba", "4c", 0.1857, 0.25, 0.14], ["Au", "4c", 0.0381, 0.25, 0.6378]], "relaxed_in": "r²SCAN", "starting_structure": "a measured one from the Crystallography Open Database", "slab": {"atoms": 16, "thickness_A": 16.7, "surface_cell": {"a": 5.0, "b": 6.4, "gamma": 90.0}}}, "values": {"surface_energy_J_per_m2": 0.6, "work_function_eV": 2.05, "tensile_surface_stress_averaged_over_directions_N_per_m": 0.8, "outer_atoms_move_out_from_slab_middle_A": {"Ba": -0.09}}, "ground_state": {"method": "r²SCAN", "program": "dft", "energy_above_hull_meV_per_atom": 0, "magnetic_order": "none"}, "notes_on_the_results": {"notes": ["Another cut of this face gives 0.58 J/m²."]}, "run_times": {"this_property": ["The learned potential PET-OMat, first guess at the structure, which DFT may not use (8 atoms): 14 s on 4 vCPUs (AMD EPYC).", "The learned potential PET-OMat, screening and relaxations of candidate slabs, 3 runs (at most 112 atoms): from 28 s (1 face) to 2.0 min (13 faces) on 16 vCPUs (AMD EPYC), summing to 3.0 min.", "r²SCAN relaxation in a fixed cell, 4 runs (cell with vacuum): from 27 s (16 atoms, 48 k-points, 3 steps) to 52 s (16 atoms, 48 k-points, 4 steps) on 16 vCPUs (AMD EPYC), summing to 2.6 min.", "r²SCAN single point, 7 runs: from 15 s (8 atoms, 847 k-points) to 52 s (16 atoms, 99 k-points, cell with vacuum) on 16 vCPUs (AMD EPYC), summing to 3.2 min.", "Together these used 2.4 vCPU-hours.", "These runs were for 4 cuts of its faces together."]}}